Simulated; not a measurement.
{"subject": "Segregation of Mo to the coincidence interface of Cu(111) with Ti-terminated TiN(111)", "series": ["Guests at the coincidence interface of Cu(111) with Ti-terminated TiN(111), in which the guest changes", "Mo at the interfaces of Cu (fcc), in which the other material or the faces that meet changes"], "method": "Plane-wave PAW r²SCAN, at a cutoff of 510 eV, with no spin–orbit coupling, zero-point energy or entropy. The periodic cell has 147 sites and one guest for every 0.66 nm² of the interface, 8.8 Å from its images. Its size is fixed, and its second interface, whose atoms are held, is 14.7 Å away across the Cu. The learned potential PET-MAD proposed forms at the interface from 19 starts. r²SCAN relaxed 6 of those forms, mostly the likeliest to be lowest. The perfect crystal, in a cell of 108 sites, was searched likewise. The starts had the guest both on sites and in holes, and an atom that it replaces goes to the perfect crystal. A guest beside a vacancy wasn't tried, and a large one may lie lower there. Nor was it tried on the sites of the TiN or inside that, where it may lie lower. Relaxations ran to 0.015 eV/Å, looser than the program's default, on 6 k-points with a Gaussian smearing of 0.25 eV. Each energy is a single point on 35 k-points, at a smearing of 0.15 eV, with a search for lower electronic states, extrapolated to no smearing. In those the program solves a few k-points and interpolates to the rest, which isn't its default, and the search's trials take a coarser mesh. The other cells' meshes are about as dense. The other methods are such single points on r²SCAN's lowest structures, scaled to their own volume of Cu: PBEsol (480 eV, lengths × 0.9964) and RPBE (480 eV, lengths × 1.0269). Neighbours are an element's atoms up to 1.25 times as far as its nearest. A segregation energy is a form's energy less that of the guest's lowest form in the perfect crystal, so a negative one means that the interface binds it. Whether the guest would dissolve or precipitate isn't tested.", "known_errors": "In our tests on 6 cases at interfaces, twice the area moved the lowest segregation energy by 0.04 eV on average (8% of the mean size, and at most 0.11 eV), and the change in the work of separation by 0.07 eV on average (8% of the mean size, and at most 0.18 eV). Harder searches on other potentials found a form over 0.05 eV lower, in the bulk or at the interface, in none of 20 random cases, and on the faces in 4 of 20. None of those tests had a compound wire or SiO2. ", "lab_check": "Too few measurements could be compared to pass or fail our segregation energies at interfaces. Against the only one, a loosely measured enthalpy at Al's interface with Al₂O₃, r²SCAN bound the guest too weakly, by 57% of the measured size.", "clean_interface": {"method": "r²SCAN", "surface_cells_of_wire_and_partner": [4, 3], "angle_between_their_shortest_lattice_vectors_deg": 30.0, "wire_strain_percent": 0, "partner_principal_strains_percent": [-2.4, -2.4], "wire_thickness_A": 14.7, "partner_thickness_A": 9.6, "wire_atoms_in_a_full_layer": 12, "wire_atoms_added_at_the_interface": 0, "wires_outer_layers": [{"atoms": 12, "spacing_from_the_partners_first_layer_A": 2.27}], "pairs_across_the_interface": {"Cu-N": {"shortest_A": 3.52}, "Cu-Ti": {"shortest_A": 2.5, "within_3.5_A": {"pairs_per_nm2": 54.2, "mean_A": 2.87}}}, "work_of_separation_J_m2": 3.65, "work_of_parting_one_layer_within_the_wire_J_m2": 3.0, "found_by": "learned potentials' searches over translations and the number of the wire's atoms, with the lowest forms relaxed in r²SCAN. The orientation and termination were chosen, and the interface was kept sharp."}, "in_the_perfect_crystal": [{"form": "in place of Cu", "r²SCAN": {"site_without_the_guest": {"neighbours": "12 Cu at a mean 2.53 Å", "Voronoi_volume_A3": 11.4}, "guest_to_neighbours_A": {"Cu": [2.57, 2.57, 2.57, 2.57, 2.57, 2.57, 2.57, 2.57, 2.57, 2.57, 2.57, 2.57]}, "guest_Voronoi_volume_A3": 12.0, "largest_move_of_the_host_A": 0.05, "guest_Bader_charge_e": 0.55, "guest_Hirshfeld_moment_muB": 0.0}, "PBEsol": {"guest_Hirshfeld_moment_muB": 0.0}, "RPBE": {"guest_Hirshfeld_moment_muB": 0.0}}], "at_the_interface": [{"form": "in place of Cu, 1.2 Å from the plane (the roomiest site)", "such_places_per_nm2": 13.55, "r²SCAN": {"site_without_the_guest": {"neighbours": "9 Cu at a mean 2.54 Å and 2 Ti at a mean 2.81 Å", "Voronoi_volume_A3": 12.5}, "guest_to_neighbours_A": {"Ti": [2.42], "Cu": [2.51, 2.58, 2.6, 2.6, 2.6, 2.6, 2.63, 2.64, 2.65]}, "guest_Voronoi_volume_A3": 13.1, "largest_move_of_the_host_A": 0.19, "guest_Bader_charge_e": 0.03, "guest_Hirshfeld_moment_muB": 0.0, "segregation_energy_eV": -1.0}, "PBEsol": {"guest_Hirshfeld_moment_muB": 0.0}, "RPBE": {"guest_Hirshfeld_moment_muB": 0.0}}, {"form": "in place of Cu, 1.1 Å from the plane", "such_places_per_nm2": 4.52, "r²SCAN": {"site_without_the_guest": {"neighbours": "9 Cu at a mean 2.55 Å and 3 Ti at a mean 2.75 Å", "Voronoi_volume_A3": 12.3}, "guest_to_neighbours_A": {"Cu": [2.49, 2.49, 2.5, 2.67, 2.67, 2.67, 2.68, 2.68, 2.68], "Ti": [2.69, 2.7, 2.71]}, "guest_Voronoi_volume_A3": 12.9, "largest_move_of_the_host_A": 0.12, "guest_Bader_charge_e": -0.24, "guest_Hirshfeld_moment_muB": 0.0, "segregation_energy_eV": -0.69}}, {"form": "in place of Cu, 3.2 Å from the plane (the tightest site)", "such_places_per_nm2": 4.52, "r²SCAN": {"site_without_the_guest": {"neighbours": "12 Cu at a mean 2.53 Å", "Voronoi_volume_A3": 11.4}, "guest_to_neighbours_A": {"Cu": [2.55, 2.55, 2.55, 2.58, 2.58, 2.58, 2.58, 2.58, 2.58, 2.59, 2.59, 2.59]}, "guest_Voronoi_volume_A3": 12.0, "largest_move_of_the_host_A": 0.07, "guest_Bader_charge_e": 0.55, "guest_Hirshfeld_moment_muB": 0.0, "segregation_energy_eV": -0.22}}, {"form": "in place of Cu, 3.2 Å from the plane", "such_places_per_nm2": 13.55, "r²SCAN": {"site_without_the_guest": {"neighbours": "12 Cu at a mean 2.54 Å", "Voronoi_volume_A3": 11.5}, "guest_to_neighbours_A": {"Cu": [2.55, 2.56, 2.56, 2.57, 2.57, 2.57, 2.57, 2.58, 2.58, 2.59, 2.6, 2.62]}, "guest_Voronoi_volume_A3": 12.1, "largest_move_of_the_host_A": 0.2, "guest_Bader_charge_e": 0.55, "guest_Hirshfeld_moment_muB": 0.0, "segregation_energy_eV": -0.06}}, {"form": "near a site of Cu, whose atom it has pushed into a hole, 1.1 Å from the plane", "such_places_per_nm2": 13.55, "r²SCAN": {"site_without_the_guest": {"neighbours": "9 Cu at a mean 2.54 Å and 2 Ti at a mean 2.81 Å", "Voronoi_volume_A3": 12.5}, "guest_off_that_site_A": 0.97, "guest_to_neighbours_A": {"Cu": [2.41, 2.42, 2.44, 2.48, 2.52, 2.59, 2.68, 2.77, 2.95], "Ti": [2.56, 2.76]}, "guest_Voronoi_volume_A3": 12.6, "largest_move_of_the_host_but_for_the_pushed_atom_A": 0.92, "guest_Bader_charge_e": -0.01, "guest_Hirshfeld_moment_muB": 0.0, "segregation_energy_eV": 0.6}}, {"form": "near a site of Cu, whose atom it has pushed into a hole, 1.1 Å from the plane", "such_places_per_nm2": 13.55, "r²SCAN": {"site_without_the_guest": {"neighbours": "9 Cu at a mean 2.54 Å and 2 Ti at a mean 2.81 Å", "Voronoi_volume_A3": 12.5}, "guest_off_that_site_A": 0.91, "guest_to_neighbours_A": {"Cu": [2.43, 2.45, 2.45, 2.47, 2.49, 2.53, 2.71, 2.78], "Ti": [2.61, 2.69, 3.24]}, "guest_Voronoi_volume_A3": 12.6, "largest_move_of_the_host_but_for_the_pushed_atom_A": 0.97, "guest_Bader_charge_e": -0.03, "guest_Hirshfeld_moment_muB": 0.0, "segregation_energy_eV": 0.6}}], "lowest_form": {"segregation_energy_eV": {"r²SCAN": -1.0, "PBEsol": -0.89, "RPBE": -0.91}, "agreement": "The methods agree on the sign. In r²SCAN, PBEsol and RPBE the interface binds the guest. They span 0.11 eV, or 11% of the largest."}, "cohesion": {"method": "The cell is parted between its two materials by 13 Å of vacuum, with a dipole correction, and relaxed. The change in the work of separation is the guest's energy on the faces less that in its lowest form at the interface (Rice and Wang's measure), so a positive one strengthens it and a negative one embrittles it. This is ideal brittle parting, with no plasticity, and it matters only as far as the guest gathers there. r²SCAN relaxed 5 of the potential's forms on the faces. The two materials stay joined at the cell's second interface.", "lab_check": "This sort missed its lab check, of the sign of a guest's effect on adhesion. With the guest in the lowest form that counted on either face, r²SCAN (in some cases r²SCAN+rVV10) had the right sign in 12 of 13 cases where it lowers a measured adhesion, and in 6 of 11 where it raises one (3 of 11 before we found values on oxides' faces unsound, and stopped counting them). With the guest kept on the wire's face those were 9 of 13 and 9 of 11. Most of the measurements are loose, and a bare face can be far more reactive than a real one.", "doubts": ["Some of these results are doubtful; see the notes after them."], "with_the_guest_on_the_face_of_the_wire": {"form": "in place of Cu, 1.9 Å beneath the outermost plane of the face of Cu", "r²SCAN": {"site_without_the_guest": {"neighbours": "12 Cu at a mean 2.52 Å", "Voronoi_volume_A3": 11.3}, "guest_to_neighbours_A": {"Cu": [2.53, 2.53, 2.53, 2.57, 2.57, 2.57, 2.57, 2.57, 2.57, 2.63, 2.63, 2.63]}, "guest_Voronoi_volume_A3": 12.0, "largest_move_of_the_host_A": 0.14, "guest_Bader_charge_e": 0.59, "guest_Hirshfeld_moment_muB": 0.2, "change_in_work_function_eV": -0.01, "segregation_energy_eV": 0.03}, "PBEsol": {"guest_Hirshfeld_moment_muB": 0.0}, "RPBE": {"guest_Hirshfeld_moment_muB": 0.0}, "change_in_work_of_separation_eV_per_guest": {"r²SCAN": 1.03, "PBEsol": 0.92, "RPBE": 0.94}, "at_this_coverage": {"r²SCAN": {"J_m2": 0.25, "percent_of_the_clean_work": 6.8}}, "agreement": "The methods agree on the sign. In r²SCAN, PBEsol and RPBE it raises the work of separation of the interface. They span 0.11 eV, or 11% of the largest."}, "with_the_guest_on_the_face_of_the_other_material": {"form": "added, 1.9 Å beyond the outermost plane of the face of TiN", "r²SCAN": {"guest_to_neighbours_A": {"Ti": [2.47, 2.48, 2.68]}, "largest_move_of_the_host_A": 0.07, "guest_Bader_charge_e": -0.87, "guest_Hirshfeld_moment_muB": 1.72, "change_in_work_function_eV": -0.55, "segregation_energy_eV": 0.04}, "PBEsol": {"guest_Hirshfeld_moment_muB": 0.95}, "RPBE": {"guest_Hirshfeld_moment_muB": 1.47}, "change_in_work_of_separation_eV_per_guest": {"r²SCAN": 1.04, "PBEsol": 1.31, "RPBE": 1.04}, "at_this_coverage": {"r²SCAN": {"J_m2": 0.25, "percent_of_the_clean_work": 6.9}}, "agreement": "The methods agree on the sign. In r²SCAN, PBEsol and RPBE it raises the work of this parting, which isn't the easiest. They span 0.27 eV, or 21% of the largest."}, "notes_on_the_results": {"doubts": ["In r²SCAN, PBEsol and RPBE, on the faces, the cell without the guest is magnetic, and the guest can change its moments.", "The clean Cu parts more easily within itself, so this isn't where the joint would break, and its own atoms may also gain by staying on the other face."]}}, "structure": {"about": "The lowest form at the interface, relaxed in r²SCAN, in Å, from the guest outwards. The interface is normal to z.", "cell": [[7.585, 4.379, 0.0], [-7.585, 4.379, 0.0], [0.0, 0.0, 24.258]], "atoms": "Mo 0.00 0.00 0.00; Ti -0.84 -0.03 2.27; Cu 2.51 0.01 0.01; Cu 1.21 0.74 -2.15; Cu 1.11 -2.35 -0.07; Cu 1.15 2.33 -0.07; Cu -1.46 -2.16 -0.07; Cu -1.49 2.13 -0.07; Cu -2.63 -0.01 0.04; Cu -0.09 -1.50 -2.17; Cu -1.36 0.71 -2.16; Ti 1.70 1.39 2.21; Ti 1.70 -1.44 2.21; Cu 2.41 -1.46 -2.13; N 0.86 -0.03 3.43; Cu -0.12 2.90 -2.13; Cu -2.63 -1.45 -2.14; Ti -0.79 2.90 2.22; Ti -0.80 -2.96 2.22; N -1.66 1.46 3.40; N -1.67 -1.51 3.40; Cu 3.60 -2.11 -0.05; Cu 3.63 2.10 -0.07; Ti -3.33 1.42 2.23; Ti -3.33 -1.47 2.22; Cu 3.73 0.70 -2.15; Cu 2.45 2.91 -2.17; Cu 1.20 -0.74 -4.21; Cu -0.06 1.44 -4.20; Cu -3.85 0.75 -2.14; Cu -1.33 -0.75 -4.21; N 0.87 2.88 3.37; N 0.87 -2.93 3.37; Ti 4.21 -0.03 2.22; Ti 0.02 1.45 4.61; Ti 0.02 -1.50 4.61; N 3.40 1.44 3.37; N 3.40 -1.49 3.37; Cu -5.02 -0.01 -0.10; Cu 5.07 -0.01 -0.10; Cu 2.47 1.45 -4.22; Cu -0.06 -2.94 -4.22; Cu -2.59 1.45 -4.22; Ti -2.52 -0.02 4.61; Ti 2.56 -0.03 4.61; N -4.20 -0.03 3.37; Cu 4.95 -1.47 -2.16; Cu 3.72 -0.75 -4.21; Cu 2.46 -2.93 -4.19; Cu 1.19 3.62 -4.21; Cu -3.86 -0.74 -4.21; N -0.83 -0.02 5.88; Ti -2.51 2.90 4.60; Ti 2.55 2.89 4.59; Cu -0.05 -0.02 -6.27; N 1.70 1.44 5.87; N 1.70 -1.48 5.87; Ti -5.90 -0.03 2.22; Ti 0.02 4.35 4.60; N -0.83 2.90 5.88; N -0.83 -2.95 5.88; Cu 6.26 0.72 -2.16; Cu 5.00 1.45 -4.20; Cu 2.48 -0.02 -6.27; Cu 1.22 2.17 -6.27; Cu 1.22 -2.21 -6.27; Cu -1.31 2.17 -6.27; Cu -1.31 -2.21 -6.27; Cu -2.58 -0.02 -6.27; Cu -6.40 0.67 -2.15; N 5.91 -0.03 3.36; N -3.36 1.44 5.87; N -3.36 -1.49 5.87; Ti -5.04 1.44 4.59; Ti 5.07 1.43 4.60; Ti 0.85 -0.02 7.15; N 4.23 -0.02 5.88; Ti -1.67 1.44 7.15; Cu 7.49 -0.02 0.02; Ti -1.67 -1.49 7.15; Cu 6.25 -0.75 -4.20; Cu 3.75 2.18 -6.27; Cu 3.74 -2.21 -6.27; Ti 0.86 2.89 7.14; Ti 0.86 -2.94 7.15; Cu 5.01 -0.02 -6.27; Ti 3.38 1.44 7.15; Ti 3.38 -1.49 7.14; Cu -5.11 -0.02 -6.26; Ti -4.21 -0.02 7.14; N -5.88 -0.02 5.87; Cu 1.23 0.71 -8.33; Cu -1.30 0.72 -8.33; Cu -0.03 -1.48 -8.33; N 0.01 1.44 8.38; N 0.01 -1.48 8.38; N -2.52 -0.02 8.34; N 2.54 -0.02 8.34; Cu -0.02 2.90 -8.33; Cu 2.50 -1.48 -8.33; Cu -2.55 -1.48 -8.33; Cu 3.76 0.72 -8.33; Cu 2.50 2.90 -8.34; Cu 1.23 -3.66 -8.33; Cu -2.56 2.90 -8.33; Cu -3.83 0.70 -8.33; N -2.52 2.90 8.38; N 2.54 2.90 8.38; Ti 5.91 -0.02 7.14; N 0.01 4.36 8.34; Ti -0.87 -0.02 9.52; Ti 1.71 1.41 9.52; Ti 1.71 -1.45 9.52; Cu 7.53 -0.02 -6.28; N -5.05 1.44 8.38; N 5.07 1.44 8.38; Ti -0.82 2.92 9.52; Ti -0.82 -2.97 9.52; Ti -3.35 1.41 9.52; Ti -3.35 -1.46 9.52; Ti 4.19 -0.02 9.52; Cu 6.29 0.71 -8.33; Cu -0.01 1.44 -10.39; Cu -1.27 -0.72 -10.39; Cu 1.27 -0.77 -10.39; Cu 2.49 1.43 -10.39; Cu -2.57 1.43 -10.39; Cu -0.04 -2.95 -10.39; Cu -1.25 3.61 -10.39; Cu 3.79 -0.72 -10.39; Cu -3.78 -0.77 -10.39; Ti -5.92 -0.02 9.52; Cu 5.05 1.44 -10.39; Cu -5.07 1.44 -10.38; Cu 0.14 -0.02 11.80; Cu -2.52 -0.02 11.73; Cu 2.54 -0.02 11.73; Cu -1.32 2.05 11.80; Cu -1.33 -2.10 11.80; Cu 1.20 2.28 11.80; Cu 1.21 -2.33 11.80; Cu -6.32 -0.72 -10.39; Cu 0.01 4.36 11.73; Cu 3.74 2.05 11.80; Cu 3.73 -2.10 11.80; Cu -4.91 -0.02 11.80; Cu 5.20 -0.02 11.80"}, "run_times": ["relaxations with the learned potential PET-MAD, which propose the guest's sites, 3 runs (108 to 147 atoms): 74 to 183 s each on 16 vCPUs (AMD EPYC, Intel Xeon).", "r²SCAN relaxation, 7 runs (108 to 147 atoms): 95 to 1,786 s each on 8 vCPUs (AMD EPYC, Intel Xeon).", "r²SCAN relaxation, in which at least one calculation stopped for want of memory: 1,822 s on 8 vCPUs (Intel Xeon).", "r²SCAN relaxation, 6 runs (109 to 148 atoms): 445 to 973 s each on 16 vCPUs (AMD EPYC 9755, Intel Xeon).", "r²SCAN single point, with a search for lower electronic states, in the DFT code, 3 runs (108 to 147 atoms): 36 to 212 s each on one H200.", "r²SCAN single point, with a search for lower electronic states, in the DFT code, 4 runs (108 to 148 atoms): 65 to 286 s each on one H100.", "PBEsol stresses of the perfect crystal, for its lattice, in the DFT code (1 atoms): 4 s on 16 vCPUs (AMD EPYC).", "PBEsol single point, with a search for lower electronic states, in the DFT code, 5 runs (108 to 148 atoms): 27 to 84 s each on one H100.", "PBEsol single point, with a search for lower electronic states, in the DFT code, 3 runs (108 to 147 atoms): 22 to 71 s each on one H200.", "RPBE stresses of the perfect crystal, for its lattice, in the DFT code (1 atoms): 5 s on 16 vCPUs (AMD EPYC).", "RPBE single point, with a search for lower electronic states, in the DFT code, 6 runs (108 to 148 atoms): 30 to 156 s each on one H100.", "r²SCAN relaxation, in which at least one calculation stopped for want of memory: 1,382 s on 16 vCPUs (Intel Xeon).", "r²SCAN relaxation (147 atoms): 495 s on 32 vCPUs (Intel Xeon).", "r²SCAN single point, with a search for lower electronic states, in the DFT code, 6 runs (147 to 148 atoms): 483 to 868 s each on 32 vCPUs (AMD EPYC, Intel Xeon).", "RPBE single point, with a search for lower electronic states, in the DFT code, 2 runs (147 atoms): 28 to 65 s each on one H200.", "r²SCAN relaxation, 7 runs (147 to 148 atoms): 31 to 88 s each on one H100."]}